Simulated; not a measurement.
{"property": "XPS core-level shifts at a defect", "host": "zinc-blende GaAs", "formula": "GaAs", "space_group": "F-43m", "defect": "an interstitial Ir", "symbol": "Ir_i(-1)", "charge": -1, "series": ["Core-level shifts of the host's atoms around an interstitial guest in zinc-blende GaAs"], "method": "Every value is calculated by DFT, and not measured, in the plane-wave PAW program VASP 6.6.1. The cell has 216 sites, on a lattice from r²SCAN in our DFT code, with one mean-value k-point, a cutoff of 410 eV, a finer grid for the density than usual and the PAW files As_GW, Ga_GW and Ir. The Ga that gets a hole has Ga_d_GW instead, whose d shell is in the valence, both with the hole and without, but not in the relaxation or the table of atoms. The start is the lowest state of this charge in an earlier search of many sites, shapes and spins, in r²SCAN and HSE06. Its relaxation is in the meta-GGA r²SCAN, as a closed shell. That state's bonds, charges and core levels are used to choose at most three atoms, within 5.5 Å of the defect. On that structure, r²SCAN, the screened hybrid HSE06 and the GGA PBEsol give each one's binding energy as the difference of two total energies (ΔSCF), without and with a whole core hole. Its electron leaves the cell, the valence electrons relax, and the atoms and the other core electrons are held. The hole has no spin, and there is no spin–orbit coupling. Such an energy holds a constant of the PAW file, so only its shift is given, from a reference in the same supercell. Our own code aligns each cell with the perfect one by its far atoms' core levels, and takes out the potential of a charged defect's images, as Kumagai and Oba's point charges (Phys. Rev. B 89, 195205) in the crystal's calculated static permittivity. Bader charges are from critic2, with the smooth valence density summed in the whole density's basins, so they can differ from all-electron ones. The warm-ups start from neutral atoms' density, which in a charged cell draws a harmless warning from VASP's mixer (BRMIX).", "definitions": "A positive shift is to a higher binding energy. It's that between two peaks of one sample, with one Fermi level, in the limit of few defects. A defect that moves the Fermi level also moves all the peaks together, which isn't counted. A charged defect's own potential is counted, with no screening by free carriers or by a nearby defect of the other sign. The initial-state part is from the Kohn–Sham core level in the ground state, and the screening part is the rest, which is negative where the electrons screen the hole better than at the reference. The final state is the one that an SCF with a closed shell reached, and there are no satellites, widths or intensities. Few atoms lie beside a dilute defect, so a shift doesn't show that its peak could be seen. A small v is a vacancy.", "lab_check": "This method missed its lab check, whose mark was a mean miss of 25%. On 36 shifts of a host's atom with one or two known bonds changed, r²SCAN's mean miss was 0.63 eV, or 56% of the measured shifts' mean size (59% in HSE06 and 52% in PBEsol). Of the 34 that were measured at 0.3 eV or more, it gave 33 the right sign and 1 almost no shift, but it gave the smaller shift of Si–H in silicon the wrong sign. All are lines of O, C, Si, Ge or As, so no metal's line was checked, and none was measured at a lone defect in a bulk crystal. They are of the same bond at a surface, at an interface or in a film, where its strain, screening and charge differ. Our shift was too large in 13 of the 14 where our defect was charged (mostly O–H), and too small in 15 of the 22 where it was neutral. On 6 shifts between two forms of a guest, mostly in heavily doped or implanted samples, r²SCAN's mean miss was 2.55 eV (89%), with every sign right. Most of that miss is from two shifts in SiO₂ between forms of opposite charge, which it made about 2.5 times too large.", "known_error": "In our tests in r²SCAN, a cell about twice as large moved 35 shifts at 16 charged defects by a mean 0.02 eV (1.5% of their mean size) and at most 0.08, and 12 shifts at 6 neutral ones by a mean 0.04 eV (6%) and at most 0.15, at a deep defect in silicon. A cutoff of 600 eV with harder PAW files for the light elements moved 20 shifts by a mean 0.01 eV (0.7%). Like atoms' core levels in the perfect cells differ by up to 0.04 eV, and mostly by under 0.01, so a shift of under 0.1 eV means little. Searching 47 defects again, with three times the random moves, found a state that was over 0.1 eV lower at 5 of their 154 stable charges (3%), all in oxides.", "notes": ["Ir's own line isn't given, as this defect is the reference for Ir's other forms in this crystal.", "With one k-point, atoms that should be alike beside a deep defect in silicon can differ in their places and shifts, and the most shifted of them is the one given. This host's narrow gap probably gives it the same error.", "This PAW file for As freezes the shallow 3d shell that holds the hole, which can put its shifts off, above all beside O or F. "], "lines": [{"line": "Ga 2p", "atom": "Ga4", "which": "the Ga whose bonds the defect changes most, or one of several such, which is on or near a site of its own, 2.4 Å from the nearest part of the defect", "neighbours_in_r²SCAN": "1 Ir at 2.38 Å and 4 As at 2.38 to 2.79 Å", "Bader_charge_in_r²SCAN_e": 0.65, "against": "the line of Ga in the perfect crystal", "shift_eV": {"r²SCAN": -0.62, "HSE06": -0.62, "PBEsol": -0.57}, "agreement_between_methods": "The three methods agree on the sign. They span 0.05 eV, or 8% of their mean size.", "parts_in_r²SCAN_eV": {"initial_state": -0.51, "screening": -0.11}, "alignment_and_images_included_in_r²SCAN_eV": -0.12, "reference_sites_in_r²SCAN": [{"neighbours": "4 As at 2.45 Å", "Bader_charge_e": 0.67}]}, {"line": "As 3d", "atom": "As9", "which": "the As whose bonds the defect changes most, or one of several such, which is on or near a site of its own, 2.5 Å from the nearest part of the defect", "neighbours_in_r²SCAN": "4 Ga at 2.41 to 2.79 Å and 1 Ir at 2.48 Å", "Bader_charge_in_r²SCAN_e": -0.59, "against": "the line of As in the perfect crystal", "shift_eV": {"r²SCAN": -0.44, "HSE06": -0.45, "PBEsol": -0.4}, "agreement_between_methods": "The three methods agree on the sign. They span 0.05 eV, or 12% of their mean size.", "parts_in_r²SCAN_eV": {"initial_state": -0.31, "screening": -0.13}, "alignment_and_images_included_in_r²SCAN_eV": -0.12, "reference_sites_in_r²SCAN": [{"neighbours": "4 Ga at 2.45 Å", "Bader_charge_e": -0.67}]}, {"line": "As 3d", "atom": "As3", "which": "of the As at and around the defect, the one with the largest initial-state shift, which is on or near a site of its own, 2.2 Å from the nearest part of the defect", "neighbours_in_r²SCAN": "3 Ga at 2.43 Å", "Bader_charge_in_r²SCAN_e": -0.6, "against": "the line of As in the perfect crystal", "shift_eV": {"r²SCAN": -0.77, "HSE06": -0.78, "PBEsol": -0.7}, "agreement_between_methods": "The three methods agree on the sign. They span 0.08 eV, or 11% of their mean size.", "parts_in_r²SCAN_eV": {"initial_state": -0.76, "screening": -0.01}, "alignment_and_images_included_in_r²SCAN_eV": -0.12, "reference_sites_in_r²SCAN": [{"neighbours": "4 Ga at 2.45 Å", "Bader_charge_e": -0.67}]}], "structure_in_r²SCAN": {"shape": "One Ga lies between the sites, with 3 As at 2.44 to 2.45 Å and 1 Ir at 2.53 Å. One Ir lies between the sites, with 4 Ga at 2.38 to 2.61 Å and 3 As at 2.46 to 2.66 Å. A 4-fold site of Ga is empty, 1.07 Å from the Ga and 3.59 Å from the Ir. Those two atoms are 2.53 Å apart.", "largest_force_eV_per_Å": 0.02, "triplet_above_the_closed_shell_at_this_structure_and_k_point_eV": 1.03, "primitive_cell_Å": ["2.8340 -2.8341 0.0000", "-2.8340 0.0000 -2.8340", "2.8340 2.8341 0.0000"], "supercell_matrix": [[3, 6, 3], [3, 0, 3], [3, 0, -3]], "nearest_image_Å": 17}, "run_times": ["r²SCAN relaxation in VASP, with core levels and a triplet's single point (217 atoms): 1,762 s on 16 vCPUs (AMD EPYC).", "r²SCAN relaxation of the perfect cell in VASP, with core levels (216 atoms): 655 s on 16 vCPUs (AMD EPYC).", "r²SCAN single point in VASP, and its Bader charges in critic2, 2 runs (216 to 217 atoms): 976 to 1,048 s each on 16 vCPUs (AMD EPYC).", "r²SCAN single points without a core hole and with each, in VASP, from a semilocal warm-up, 4 runs (216 to 217 atoms): 730 to 1,667 s each on 16 vCPUs (AMD EPYC).", "HSE06 single point without a core hole, in VASP, from a semilocal warm-up, 4 runs (216 to 217 atoms): 1,531 to 3,693 s each on 16 vCPUs (AMD EPYC).", "HSE06 single point with a core hole, in VASP, from a semilocal warm-up, 5 runs (216 to 217 atoms): 1,613 to 4,098 s each on 16 vCPUs (AMD EPYC, Intel Xeon).", "PBEsol single points without a core hole and with each, in VASP, from a semilocal warm-up, 4 runs (216 to 217 atoms): 564 to 1,183 s each on 16 vCPUs (AMD EPYC, Intel Xeon).", "PBEsol single point without a core hole, in VASP, from a semilocal warm-up (216 atoms): 140 s on 16 vCPUs (Intel Xeon)."]}